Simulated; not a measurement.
{"formula": "GeSb2Te4", "space_group": "R3m", "property": "vacancy", "of": {"defect": "Sb vacancy", "charge": 0}, "method": {"name": "r²SCAN+rVV10 supercell, relaxed in a fixed cell", "program": "dft", "known_error": "In 25 pure metals the vacancy's energy was 0.3 eV from the measured one on average and up to 1.1 eV off, and five vacancies other than O's in compounds with a gap were 0.2 to 1.1 eV too low; no alloy or metallic compound was checked, and of magnetic compounds only two oxides, whose O vacancies were 0.3 and 0.9 eV too high."}, "notes": ["Only the neutral defect was calculated, though in a crystal with a gap a charged one may cost less.", "An element's sites are numbered in the order in which the structure lists them.", "The values leave out spin–orbit coupling.", "The remaining notes are on the crystal's structure and ground state.", "Without spin–orbit coupling, a narrow gap in r²SCAN+rVV10 of a compound of Sb, Te, Hg or Tl can be too wide as well as too narrow.", "With spin–orbit coupling a gap in r²SCAN+rVV10 is usually too narrow, so it needn't be nearer the real one than the gap without."], "caution": "The crystal's structure or ground state is in some doubt; see the notes after the results.", "values": {"formation_energy_with_its_atom_put_in_its_element_eV": null, "element_as": null, "change_of_net_moment_muB": null}, "structure": {"cell": {"a": 4.223, "c": 42.779}, "sites": [["Ge", "3a", 0, 0, 0], ["Sb", "3a", 0, 0, 0.2422], ["Sb", "3a", 0, 0, 0.4816], ["Te", "3a", 0, 0, 0.1081], ["Te", "3a", 0, 0, 0.3663], ["Te", "3a", 0, 0, 0.6164], ["Te", "3a", 0, 0, 0.8624]], "relaxed_in": "r²SCAN+rVV10", "starting_structure": "a calculated one from the Materials Project"}, "ground_state": {"method": "r²SCAN+rVV10", "program": "dft", "energy_above_hull_meV_per_atom": 17, "magnetic_order": "none"}, "notes_on_the_results": {"notes": ["Its energy isn't settled. The electrons or holes that it frees crowd the bands of so small a supercell, which can make its energy far too high. In a supercell of 63 atoms that repeats every 12.7 Å, the calculation gave −0.40 eV for the vacancy on Sb1, against rhombohedral Sb (space group R-3m). That is after 1.02 eV was taken off, by an estimate, for electrons or holes that crowd the bands. A lone vacancy's energy in this crystal may be very different, so nothing here counts as a value. A learned potential (PET-OMat) gave DFT its first guess. Six further starting structures for DFT had a new bond between two of the vacancy's anions. Those gave no clearly lower form.", "The remaining notes are on the crystal's structure and ground state.", "The crystal's relaxation moved far from the starting structure.", "Another structure of this formula, one from Alexandria in space group R-3m, lies 9 meV per atom below the crystal."]}, "run_times": {"this_property": ["The learned potential PET-OMat, relaxations of a supercell with a vacancy (62 atoms, 2 defect positions): 41 s on 16 vCPUs (Intel Xeon).", "r²SCAN+rVV10 relaxation in a fixed cell, 9 runs (9 k-points): from 64 s (63 atoms, 6 steps) to 2.8 min (62 atoms, 9 steps) on 16 vCPUs (AMD EPYC), summing to 18 min.", "r²SCAN+rVV10 single point, 21 runs: from 13 s (7 atoms, 216 k-points) to 2.9 min (63 atoms, 24 k-points) on 16 vCPUs (AMD EPYC), summing to 37 min.", "r²SCAN+rVV10 single point (7 atoms, 81 k-points): 13 s on 4 vCPUs (AMD EPYC).", "Together these used 15 vCPU-hours.", "Its runs, timed or not, include those on the perfect crystal, but not any shared ones behind its element's energy."]}}